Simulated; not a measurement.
{"formula": "Li3TlZn4F12", "space_group": "Im-3", "property": "spin–orbit splittings at the band edges", "method": {"name": "r²SCAN with spin–orbit coupling", "program": "dft", "known_error": "In our tests on 11 semiconductors with no atom heavier than tellurium, r²SCAN's split-off energies were typically 5% under the measured ones (in Carrier and Wei, arXiv:cond-mat/0403409), while its gaps are usually too narrow, and its spin splittings have had only one test against measurement (Sakano et al., arXiv:1205.3005)."}, "notes": ["The bands, and so the gap, were made self-consistent with spin–orbit coupling, with no atom moved.", "The crystal has an inversion, which with time reversal keeps every level twofold, so no band's spins are split.", "The remaining notes are on the crystal's structure and ground state.", "Without spin–orbit coupling, the gap in r²SCAN of a halide of Tl or Pb is typically about 10% too narrow."], "values": {"r²SCAN_gap_without_the_coupling_eV": 4.78, "r²SCAN_gap_with_the_coupling_eV": 4.77, "valence_top_at": "P", "conduction_bottom_at": "Γ", "valence_spin_splitting_meV": 0, "valence_spin_splitting_coefficient_α_eV_Å": 0, "conduction_spin_splitting_meV": 0, "conduction_spin_splitting_coefficient_α_eV_Å": 0}, "structure": {"cell": {"a": 7.652}, "sites": [["Li", "6b", 0, 0.5, 0.5], ["Tl", "2a", 0, 0, 0], ["Zn", "8c", 0.25, 0.25, 0.25], ["F", "24g", 0, 0.1832, 0.3169]], "relaxed_in": "r²SCAN", "starting_structure": "a calculated one from the Alexandria database"}, "ground_state": {"method": "r²SCAN", "program": "dft", "energy_above_hull_meV_per_atom": 43, "magnetic_order": "none"}, "notes_on_the_results": {"notes": ["Without the coupling, neither edge is a threefold level that lies clear of the other bands, so no split-off energy is given."]}, "run_times": {"this_property": ["r²SCAN+SOC single point with band energies (20 atoms, 4×4×4 k-mesh, with a search for the band edges over many further k-points): 13 s on 16 vCPUs (Intel Xeon)."]}}